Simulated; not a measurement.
{"formula": "MgTi2O5", "space_group": "Cmcm", "property": "vacancy", "of": {"defect": "Ti vacancy", "charge": 0}, "method": {"name": "r²SCAN supercell, relaxed in a fixed cell", "program": "dft", "known_error": "In 25 pure metals the vacancy's energy was 0.3 eV from the measured one on average and up to 1.1 eV off, and five vacancies other than O's in compounds with a gap were 0.2 to 1.1 eV too low; no alloy or metallic compound was checked, and of magnetic compounds only two oxides, whose O vacancies were 0.3 and 0.9 eV too high."}, "notes": ["Those differ slightly, which adds to the error of any difference between the runs, and can by itself fail a check.", "It is in a supercell of 96 atoms that repeats every 10.4 Å.", "In the compound the chemical potential of Ti is at most its element's, and wherever it is lower, the vacancy costs less by as much.", "Only the neutral defect was calculated, though in a crystal with a gap a charged one may cost less.", "The remaining notes are on the crystal's structure and ground state.", "In a wide-gap oxide of Ti, V, Nb, Ta, Mo or W, the gap in r²SCAN is typically 0 to 15% below the measured edge of absorption, by our tests."], "caution": "Some of these results are doubtful; see the notes after them.", "values": {"formation_energy_with_its_atom_put_in_its_element_eV": 13.76, "element_as": "ω-Ti (space group P6/mmm, lower in r²SCAN than its usual form)", "change_of_net_moment_muB": 0.0}, "structure": {"cell": {"a": 3.729, "b": 9.725, "c": 10.015}, "sites": [["Mg", "4c", 0, 0.196, 0.25], ["Ti", "8f", 0, 0.1328, 0.5672], ["O", "4c", 0, 0.7832, 0.25], ["O", "8f", 0, 0.0465, 0.113], ["O", "8f", 0, 0.3137, 0.0623]], "relaxed_in": "r²SCAN", "starting_structure": "a calculated one from the Materials Project"}, "ground_state": {"method": "r²SCAN", "program": "dft", "energy_above_hull_meV_per_atom": 0, "magnetic_order": "none"}, "notes_on_the_results": {"notes": ["With no atom moved, it would take 19.22 eV in a run without spin, and perhaps far less with spin.", "Relaxing moves the nearest atoms: 5 O by between 0.98 Å inwards and 0.27 Å outwards. That counts only the distance from the site, and the whole move is up to 1.62 Å. The distances that shorten by 0.4 Å or more, to under 3.6 Å, are 1 O–O from 2.98 to 1.42 Å, 1 O–O from 2.44 to 1.46 Å, 1 O–Ti from 4.14 to 3.18 Å, 1 O–Ti from 4.79 to 3.23 Å, 1 Mg–O from 4.33 to 3.14 Å, 1 Mg–O from 4.12 to 3.19 Å and 3 more, which may include new bonds.", "The crystal's gap in r²SCAN is 3.26 eV, and the vacancy leaves 2.0 electrons in it, about 0.6 eV above the valence band.", "A learned potential (PET-OMat) gave DFT its first guess. It also pushed the atoms around this vacancy to look for other minima, and the lowest that it reached in that way led DFT to the form that counts. Such a search can miss a still lower one. Six further starting structures for DFT had a new bond or two between the vacancy's anions. Those gave no clearly lower form. Also relaxed: the same site from a starting structure with bonded anions, 0.91 eV higher (its largest move is O's 1.71 Å, its shortest new contact is O–O at 1.39 Å and its highest filled level lies about 1.2 eV above the valence band); the same site from the undistorted crystal, 1.44 eV higher (its largest move is O's 0.75 Å and its shortest new contact is O–O at 1.33 Å); the same site from a starting structure with bonded anions, 1.56 eV higher (its largest move is O's 1.01 Å, its shortest new contact is O–O at 1.46 Å and its highest filled level lies about 1.0 eV above the valence band); the same site from a starting structure with bonded anions, 1.65 eV higher; the same site from a starting structure with bonded anions, 1.67 eV higher; the same site from a starting structure with bonded anions, 1.90 eV higher."]}, "run_times": {"this_property": ["The learned potential PET-OMat, relaxations of a supercell with a vacancy (95 atoms, 1 defect position): 2.2 min on 16 vCPUs (AMD EPYC).", "r²SCAN relaxation in a fixed cell, 10 runs (8 k-points): from 52 s (96 atoms, 6 steps) to 4.0 min (95 atoms, spin-polarised, 12 steps) on 16 vCPUs, summing to 24 min.", "r²SCAN single point, 18 runs (95 atoms): from 39 s (8 k-points) to 91 s (8 k-points, spin-polarised) on 16 vCPUs, summing to 19 min.", "r²SCAN single point, 2 runs (16 atoms): 9 s (48 k-points) and 15 s (108 k-points) on 4 vCPUs (AMD EPYC).", "r²SCAN single point (95 atoms, 8 k-points, spin-polarised): 2.7 min on 16 vCPUs (AMD EPYC).", "Together these used 13 vCPU-hours.", "Its runs, timed or not, include those on the perfect crystal, but not any shared ones behind its element's energy."]}}